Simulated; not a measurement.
{"formula": "C10H10N4", "space_group": "P2_12_12", "property": "electric field gradients and quadrupole couplings", "method": {"name": "r²SCAN+rVV10", "program": "dft", "known_error": "In our tests on 74 crystals, 83 quadrupole couplings of various elements lay typically 10% from the measured ones, and within 25% four times in five, though small ones can be far off."}, "notes": ["The gradients are for atoms at rest. Vzz is the tensor's principal value of largest size. A coupling is the size of eQVzz/h, for the isotope's tabulated quadrupole moment Q (Stone, IAEA, INDC(NDS)-0833, 2021). A site's number counts its element's sites in the structure's order.", "Our tests had no ²H, and no ¹⁴N in a molecule. Where water or a CH₃, NH₃ or NH₄ group turns, a measured coupling is an average, and can be far smaller.", "The remaining notes are on the crystal's structure and ground state.", "In a crystal of molecules, the gap in r²SCAN+rVV10 was typically 35 to 45% narrower than by G₀W₀ in our tests."], "values": {"sites": {"C1": {"Vzz_1e21_V_per_m2": 2.83, "asymmetry": 0.42}, "C2": {"Vzz_1e21_V_per_m2": 3.62, "asymmetry": 0.46}, "C3": {"Vzz_1e21_V_per_m2": 3.23, "asymmetry": 0.17}, "C4": {"Vzz_1e21_V_per_m2": 1.21, "asymmetry": 0.21}, "C5": {"Vzz_1e21_V_per_m2": 2.85, "asymmetry": 0.73}, "H1": {"Vzz_1e21_V_per_m2": 2.79, "asymmetry": 0.02, "isotope": "2H", "quadrupole_coupling_size_MHz": 0.193, "highest_NQR_line_MHz": 0.146}, "H2": {"Vzz_1e21_V_per_m2": 2.75, "asymmetry": 0.05, "isotope": "2H", "quadrupole_coupling_size_MHz": 0.19, "highest_NQR_line_MHz": 0.145}, "H3": {"Vzz_1e21_V_per_m2": 2.7, "asymmetry": 0.08, "isotope": "2H", "quadrupole_coupling_size_MHz": 0.187, "highest_NQR_line_MHz": 0.144}, "H4": {"Vzz_1e21_V_per_m2": 2.73, "asymmetry": 0.08, "isotope": "2H", "quadrupole_coupling_size_MHz": 0.188, "highest_NQR_line_MHz": 0.145}, "H5": {"Vzz_1e21_V_per_m2": 2.68, "asymmetry": 0.04, "isotope": "2H", "quadrupole_coupling_size_MHz": 0.185, "highest_NQR_line_MHz": 0.141}, "N1": {"Vzz_1e21_V_per_m2": -9.5, "asymmetry": 0.38, "Vzz_axis": "at 58° to its shortest bond (to C)", "isotope": "14N", "quadrupole_coupling_size_MHz": 4.69, "highest_NQR_line_MHz": 3.97}, "N2": {"Vzz_1e21_V_per_m2": -9.77, "asymmetry": 0.3, "Vzz_axis": "at 57° to its shortest bond (to C)", "isotope": "14N", "quadrupole_coupling_size_MHz": 4.83, "highest_NQR_line_MHz": 3.99}}}, "structure": {"cell": {"a": 6.862, "b": 16.7, "c": 3.654}, "sites": [["C", "4c", 0.0143, 0.0441, 0.277], ["C", "4c", 0.0802, 0.8213, 0.192], ["C", "4c", 0.1313, 0.9019, 0.1673], ["C", "4c", 0.1724, 0.4238, 0.9769], ["C", "4c", 0.218, 0.1481, 0.4094], ["H", "4c", 0.073, 0.4398, 0.7556], ["H", "4c", 0.1115, 0.3725, 0.1228], ["H", "4c", 0.185, 0.7765, 0.1035], ["H", "4c", 0.1398, 0.6681, 0.4953], ["H", "4c", 0.1793, 0.4752, 0.1608], ["N", "4c", 0.0911, 0.2049, 0.3154], ["N", "4c", 0.1891, 0.0697, 0.3936]], "relaxed_in": "r²SCAN+rVV10", "starting_structure": "a measured one from the Crystallography Open Database"}, "ground_state": {"method": "r²SCAN+rVV10", "program": "dft", "energy_above_hull_meV_per_atom": 205, "magnetic_order": "none"}, "notes_on_the_results": {"notes": ["By Löwdin's projections, N1's p orbital along the axis of Vzz holds 1.62 electrons, and the two across it 1.14 each on average; N2's p orbital along the axis of Vzz holds 1.62 electrons, and the two across it 1.14 each on average. These counts move charge from anions to cations, so they compare only between sites with like neighbours, and to about 0.03 electron. In our tests such counts followed large changes of a gradient, but not always those of about 10%.", "The remaining notes are on the crystal's structure and ground state.", "Its volume ends 9% smaller and its cell's c ends 6% shorter than in the measured structure from which it began. The calculation leaves out thermal and zero-point expansion."]}, "run_times": {"this_property": ["r²SCAN+rVV10 single point with electric field gradients (48 atoms, 100 k-points): 16 s on 16 vCPUs (Intel Xeon).", "r²SCAN+rVV10 single point (48 atoms, 100 k-points): 31 s on 16 vCPUs (Intel Xeon).", "Together these used 13 vCPU-minutes."]}}